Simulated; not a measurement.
{"material": "perovskite SrSnO₃, as a (111) film at −2% biaxial strain", "wanted": "its permittivity, soft modes and gap, as a capacitor's dielectric", "series": ["perovskite SrMO₃, as a (111) film at −2% biaxial strain: M changes", "perovskite SrSnO₃, as a (hkl) film at −2% biaxial strain: the film's plane changes", "perovskite ASnO₃, as a (111) film at −2% biaxial strain: A changes", "perovskite SrSnO₃, as a (111) film under biaxial strain: the strain changes"], "method": "Plane-wave PAW DFT in VASP 6.6.1 (a patched build, r10), at 0 K and without spin, in a neutral periodic cell, Sr₄Sn₄O₁₂. It has a cutoff of 600 eV, mostly the GW potentials, a correction for Pulay stress, and 16 k-points, moved a quarter of a step off Γ. The learned potential PET-MAD searched for distortions from 33 shaken starts, and PBEsol relaxed its lowest 2 minima and went on from the lowest. Each functional relaxed the atoms and the lattice itself, and went on downhill wherever a vibration at Γ was unstable, alone or with a strain, whose stiffness was taken from the learned potential. So only distortions with this cell's period were tried. The film is a bulk cell with no surfaces, which can stretch and shear out of its plane. Its strain is counted from the stress-free cell's lattice in the same functional, made cubic at its own volume, and is positive in tension. Force constants are by central differences: along all 57 directions in PBEsol, and along the soft and polar ones (11 in r²SCAN+rVV10 and 10 in the LDA) in the others, with PBEsol's between the rest. Optical permittivities and Born charges are by perturbation theory, which VASP doesn't have for meta-GGAs. So each permittivity that is labelled r²SCAN+rVV10 has that functional's structure and forces, but PBEsol's optical part and Born charges on that structure. For fields of 1 MV/cm, the atoms are relaxed at fixed strain under the field's forces on their zero-field Born charges, with the symmetry that the field leaves. Gaps are on a finer mesh through Γ. A hybrid's is for the r²SCAN+rVV10 structure, as PBEsol's gap there plus the hybrid's change from it on a coarse mesh. The dielectric-dependent hybrid is PBE0 with its share of exact exchange set to 1 over PBEsol's mean optical permittivity there.", "definitions": "Permittivities are relative and at fixed strain, for one domain with classical ions at 0 K, and have no part from moving walls, hopping defects or carriers. a, b and c are the conventional axes of the ideal perovskite structure, as this cell deforms them. Where it shears them, values along a, b and c are along the three perpendicular directions that lie nearest to them. A mean is a third of the trace. A numerical range is for every force constant being 0.1 eV/Å² stiffer or softer, and a permittivity is given as over a value where a direction that carries a dipole is too flat to resolve. The permittivity between two fields is the change in electric displacement over the change in field, each applied to the relaxed cell. An axis's soft mode is the lowest transverse vibration that gives at least a tenth of the ions' permittivity along it, or else the one that gives most. Where several give about a tenth, a slight change in the forces can change which that is. Even with no strain, a film's plane can split equal vibrations, and so their share. A negative frequency is an imaginary one. A polar distortion is one that allows a polarisation which the ions on their ideal sites wouldn't, and may be only a dopant's off-centring. Shifts are from the nearest ideal sites, less the anions' mean shift. Their polarisation has no part from the electrons, and includes that of the atoms that move around a dopant or vacancy, which isn't ferroelectricity. Space groups hold within 0.012 Å, and coordinations are Hoppe's effective ones. A cell's framework is the bonds of the cations on Sn's sites, up to 1.3 times each one's mean length. The cell counts as its phase while it keeps most of the ideal framework's bonds, gains few others, and keeps roughly its shape, so it may be tilted, distorted, or rebuilt around a dopant.", "known_errors": ["Against measurements, where the first method is judged by marks that were set beforehand. In these checks alone, a cell with any polar distortion counts as having a 1/ε of 0, since none of the measured crystals is ferroelectric.", "1/ε of zirconates, hafnates, scandates and like perovskites at room temperature, in r²SCAN+rVV10, PBEsol and the LDA: 22 values are off by a mean 10%, 13% and 11%, or with signs −2.5%, −8% and −2.3% (mark 20%). That passes.", "1/ε between undoped oxides or their axes, in r²SCAN+rVV10, PBEsol and the LDA: 20 changes are off by 23%, 24% and 26% of their mean size (mark 50%); the sign is right in 20, 20 and 20 of 20 (mark 80%). That passes. Scored again afterwards, with each polar cell's own permittivity: 20 changes are off by 24%, 26% and 26% of their mean size; the sign is right in 20, 19 and 20 of 20.", "Anatase's soft mode under strain, with no measurement on strained rutile, in r²SCAN+rVV10, PBEsol and the LDA: 3 changes are off by 113%, 121% and 62% of their mean size (mark 50%); the sign is right in 3, 3 and 3 of 3 (mark 100%). That misses.", "The permittivity in a field has no check against measurements for such oxides.", "Undoped oxides' soft modes at room temperature, in r²SCAN+rVV10, PBEsol and the LDA: 11 values are off by a mean 17%, 27% and 15%, or with signs −14%, −27% and −9% (mark 15%). That misses.", "Lattice constants from rutile to RuO₂, IrO₂ and SnO₂, in r²SCAN+rVV10, PBEsol and the LDA: 6 changes are off by 10%, 17% and 16% of their mean size (mark 20%); the sign is right in 6, 6 and 6 of 6 (mark 100%). That passes.", "Undoped oxides' lattice constants at room temperature, in r²SCAN+rVV10, PBEsol and the LDA: 12 values are off by a mean 0.2%, 0.3% and 1.2%, or with signs −0.2%, −0.3% and −1.2% (mark 0.5%). That passes.", "Undoped oxides' optical permittivity, which for the first method is PBEsol's on its structure, in r²SCAN+rVV10, PBEsol and the LDA: 7 values are off by a mean 15%, 16% and 15%, or with signs 15%, 16% and 15% (mark 10%). That misses.", "Undoped oxides' gaps, mostly optical ones, in HSE06, the dielectric-dependent hybrid, r²SCAN+rVV10, PBEsol and the LDA: 18 values are off by a mean 8%, 6%, 29%, 42% and 40%, or with signs −2.6%, 3.0%, −29%, −42% and −40% (mark 10%); 11 changes are off by 38%, 20%, 38%, 48% and 43% of their mean size (mark 50%); the sign is right in 10, 11, 10, 9 and 10 of 11 (mark 80%). That passes.", "A ferroelectric cell's permittivity is that of one frozen domain. So a dopant or strain that makes it more polar can lower it here, and yet raise it at room temperature, by bringing the Curie point nearer. No such permittivity has a check against measurements.", "A finer k-mesh moved a soft mode's force constant by up to 0.1 eV/Å² in rutile, anatase and SrTiO₃, which is about 3% of a permittivity of 100, and 30% of one of 1,000. Equivalent axes can differ by as much. Four cases were repeated whole on finer meshes, which moved their gaps by under 1%.", "In the first 63 repeats in Quantum ESPRESSO, with other potentials, PBEsol's 1/ε differed by a median 3%. Soft crystals differed more: KTaO₃'s permittivity was about 330 here and 2,500 there, and BaO's 109 and 75.", "The learned potential slightly favours polar forms. Of the first 135 cells that were searched again from another seed, two ended lower, by 1 and 4 meV per formula unit. "], "static_permittivity_normal_to_the_film": {"r²SCAN+rVV10": 15.9, "PBEsol": 16.7, "LDA": 15.7}, "static_permittivity_along_a_b_c": {"r²SCAN+rVV10": [14.6, 14.6, 14.6], "PBEsol": [15.3, 15.3, 16.0], "LDA": [14.5, 14.5, 15.1]}, "mean_static_permittivity": {"r²SCAN+rVV10": 14.6, "PBEsol": 15.5, "LDA": 14.7}, "principal_static_permittivities": {"r²SCAN+rVV10": [13.5, 14.4, 15.9], "PBEsol": [14.4, 15.4, 16.8], "LDA": [13.7, 14.6, 15.7]}, "optical_permittivity_along_a_b_c": {"PBEsol on the r²SCAN+rVV10 structure": [4.36, 4.36, 4.34], "PBEsol": [4.41, 4.41, 4.39], "LDA": [4.31, 4.31, 4.29]}, "normal to the film": {"static_permittivity's_numerical_range": {"r²SCAN+rVV10": [15.6, 16.1], "PBEsol": [16.5, 17.0], "LDA": [15.5, 15.9]}, "permittivity_between_fields_of_±1_MV_per_cm": {"r²SCAN+rVV10": 15.9, "PBEsol": 16.7, "LDA": 15.7}, "polarisation_gained_in_each_field_uC_per_cm2": {"r²SCAN+rVV10": [1.32, 1.32], "PBEsol": [1.39, 1.39], "LDA": [1.3, 1.3]}, "energy_stored_in_each_field_J_per_cm3": {"r²SCAN+rVV10": [0.66, 0.66], "PBEsol": [0.69, 0.69], "LDA": [0.65, 0.65]}}, "soft_mode_along_a_b_c_per_cm": {"r²SCAN+rVV10": [249, 249, 151], "PBEsol": [228, 228, 146], "LDA": [234, 234, 152]}, "its_share_of_the_ions'_permittivity": {"r²SCAN+rVV10": [0.1, 0.1, 0.13], "PBEsol": [0.15, 0.15, 0.2], "LDA": [0.16, 0.16, 0.19]}, "the_cell's_lowest_and_highest_optical_vibration_per_cm": {"PBEsol": [99, 739]}, "gap_eV": {"r²SCAN+rVV10": 2.91, "PBEsol": 2.2, "LDA": 2.46, "HSE06": 3.89, "dielectric-dependent hybrid": 4.45}, "dielectric-dependent_hybrid's_share_of_exact_exchange": 0.23, "space_group": {"r²SCAN+rVV10": "P2_1/c", "PBEsol": "P2_1/c", "LDA": "P2_1/c"}, "a_b_c_A": {"r²SCAN+rVV10": [4.007, 4.007, 4.002], "PBEsol": [4.018, 4.018, 4.004], "LDA": [3.981, 3.981, 3.966]}, "angles_deg": {"r²SCAN+rVV10": [88.6, 88.6, 88.6], "PBEsol": [88.6, 88.6, 88.5], "LDA": [88.6, 88.6, 88.4]}, "volume_per_formula_unit_A3": {"r²SCAN+rVV10": 64.2, "PBEsol": 64.58, "LDA": 62.81}, "mean_polar_shift_of_Sn_along_a_b_c_A": {"r²SCAN+rVV10": [0.0, 0.0, 0.0], "PBEsol": [0.0, 0.0, 0.0], "LDA": [0.0, 0.0, 0.0]}, "mean_angle_at_the_anions_that_join_octahedra_deg": {"r²SCAN+rVV10": 157.4, "PBEsol": 155.4, "LDA": 155.2}, "as_a_film": {"normal_along_a_b_c": [0.58, 0.58, 0.58], "mean_stress_in_the_plane_GPa": {"r²SCAN+rVV10": -6.7, "PBEsol": -5.9, "LDA": -6.3}, "energy_over_the_stress-free_cell_meV_per_formula_unit": {"r²SCAN+rVV10": 53.6, "PBEsol": 45.9, "LDA": 47.4}}, "what_explains_them_in_r²SCAN+rVV10": {"by_element": {"Sr": {"mean_bond_A": 2.637, "shortest_bond_A": 2.474, "coordination": 8.2, "largest_shift_A": 0.19, "mean_PBEsol_born_charge_along_a_b_c_e": [2.54, 2.54, 2.5]}, "Sn": {"mean_bond_A": 2.042, "shortest_bond_A": 2.036, "coordination": 6.0, "largest_shift_A": 0.0, "mean_PBEsol_born_charge_along_a_b_c_e": [4.26, 4.26, 4.27]}, "O": {"largest_shift_A": 0.43, "mean_PBEsol_born_charge_along_a_b_c_e": [-2.27, -2.27, -2.26]}}, "framework's_bonds": {"ideal": 24, "lost": 0, "new": 0}, "valence_edge": {"over_the_mean_potential_at_the_oxygen_cores_eV": 121.79, "elements'_shares": {"O": 0.94}}, "conduction_edge": {"over_the_mean_potential_at_the_oxygen_cores_eV": 124.71, "elements'_shares": {"O": 0.48, "Sn": 0.47, "Sr": 0.05}}}, "changes": {"from": "perovskite SrSnO₃, as a (111) film at 0% biaxial strain", "1000 over the static permittivity normal to the film": {"r²SCAN+rVV10": 3.6, "PBEsol": 3.7, "LDA": 3.7, "methods_agree_on_the_sign": "yes"}, "1000 over the mean static permittivity": {"r²SCAN+rVV10": 6.1, "PBEsol": 6.3, "LDA": 6.1, "methods_agree_on_the_sign": "yes"}, "the permittivity between fields of ±1 MV/cm normal to the film": {"r²SCAN+rVV10": -1.0, "PBEsol": -1.1, "LDA": -0.9, "methods_agree_on_the_sign": "yes"}, "the gap, in eV": {"r²SCAN+rVV10": 0.24, "PBEsol": 0.2, "LDA": 0.2, "HSE06": 0.26, "dielectric-dependent hybrid": 0.31, "methods_agree_on_the_sign": "yes"}}, "r²SCAN+rVV10_structure": {"cell_A": [[4.056, 4.056, 0.089], [3.957, -3.957, 0.0], [-0.099, -0.099, -8.002]], "fractional_positions": {"Sr": "0.9684 0.0077 0.5003; 0.0316 0.9923 0.9997; 0.4684 0.4923 0.5003; 0.5316 0.5077 0.9997", "Sn": "0.0000 0.5000 0.7500; 0.0000 0.5000 0.2500; 0.5000 0.0000 0.7500; 0.5000 0.0000 0.2500", "O": "0.0147 0.5681 0.5001; 0.9853 0.4319 0.9999; 0.2179 0.2174 0.7143; 0.5147 0.9319 0.5001; 0.2128 0.2105 0.2864; 0.4853 0.0681 0.9999; 0.2821 0.7174 0.7857; 0.2872 0.7105 0.2136; 0.7179 0.2826 0.7143; 0.7821 0.7826 0.7857; 0.7128 0.2895 0.2864; 0.7872 0.7895 0.2136"}}, "run_times": ["a search with the learned potential PET-MAD, 2 runs (20 atoms): 45 to 63 s each on 16 vCPUs (Intel Xeon).", "PBEsol relaxation in VASP, 5 runs (20 atoms): 156 to 262 s each on 16 vCPUs (AMD EPYC, Intel Xeon).", "PBEsol forces on displaced atoms in VASP, 5 runs (20 atoms): 625 to 1,072 s each on 16 vCPUs (AMD EPYC, Intel Xeon).", "r²SCAN+rVV10 relaxation in VASP, 2 runs (20 atoms): 578 to 648 s each on 16 vCPUs (AMD EPYC).", "PBEsol permittivity and Born charges by perturbation theory in VASP, 3 runs (20 atoms): 2,154 to 2,349 s each on 16 vCPUs (AMD EPYC).", "r²SCAN+rVV10 forces on displaced atoms in VASP, 6 runs (20 atoms): 644 to 1,171 s each on 16 vCPUs (AMD EPYC).", "r²SCAN+rVV10 relaxation under constant forces in VASP (20 atoms): 588 s on 16 vCPUs (AMD EPYC).", "r²SCAN+rVV10 levels on a fine mesh in VASP (20 atoms): 352 s on 16 vCPUs (AMD EPYC).", "PBEsol relaxation under constant forces in VASP (20 atoms): 145 s on 16 vCPUs (AMD EPYC).", "PBEsol levels on a fine mesh in VASP, 3 runs (20 atoms): 168 to 277 s each on 16 vCPUs (AMD EPYC).", "LDA relaxation in VASP, 2 runs (20 atoms): 219 to 261 s each on 16 vCPUs (AMD EPYC, Intel Xeon).", "LDA forces on displaced atoms in VASP, 4 runs (20 atoms): 169 to 669 s each on 16 vCPUs (AMD EPYC).", "LDA permittivity and Born charges by perturbation theory in VASP (20 atoms): 1,422 s on 16 vCPUs (AMD EPYC).", "LDA relaxation under constant forces in VASP (20 atoms): 183 s on 16 vCPUs (AMD EPYC).", "LDA levels on a fine mesh in VASP (20 atoms): 166 s on 16 vCPUs (AMD EPYC).", "HSE06 single point in VASP, 2 runs (20 atoms): 514 to 765 s each on 32 vCPUs (AMD EPYC, Intel Xeon).", "dielectric-dependent hybrid single point in VASP (20 atoms): 478 s on 32 vCPUs (AMD EPYC)."]}